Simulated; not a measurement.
{"formula": "PrV2Al20", "space_group": "Fd-3m", "property": "vacancy", "of": {"defect": "Pr vacancy", "charge": 0}, "method": {"name": "r²SCAN supercell, relaxed in a fixed cell", "program": "our DFT code", "known_error": "In 25 pure metals the vacancy's energy was 0.3 eV from the measured one on average and up to 1.1 eV off; no alloy or metallic compound was checked, and of magnetic compounds only two oxides, whose O vacancies were 0.3 and 0.9 eV too high."}, "notes": ["It is in a supercell of 92 atoms that repeats every 10.2 Å.", "The 4f electrons of Pr are held in the core, so their moments are left out, and their number can't change beside a vacancy.", "In the compound the chemical potential of Pr is at most its element's, and wherever it is lower, the vacancy costs less by as much.", "The remaining notes are on the crystal's structure and ground state.", "Pr is calculated as trivalent, with its 4f electrons held in the core, so their moment and levels are left out. Its PAW file is pslibrary's, regenerated with an added f projector that was set by agreement with VASP."], "values": {"formation_energy_with_its_atom_put_in_its_element_eV": 2.39, "the_same_with_no_atom_moved_eV": 2.82, "element_as": "double hcp Pr (space group P6_3/mmc)", "change_of_net_moment_without_4f_moments_muB": 0.0}, "structure": {"origin_choice": 2, "cell": {"a": 14.465}, "sites": [["Pr", "8a", 0.125, 0.125, 0.125], ["V", "16d", 0.5, 0.5, 0.5], ["Al", "16c", 0, 0, 0], ["Al", "48f", 0.4872, 0.125, 0.125], ["Al", "96g", 0.0584, 0.0584, 0.3269]], "relaxed_in": "r²SCAN", "starting_structure": "a calculated one from the Materials Project"}, "ground_state": {"method": "r²SCAN", "program": "our DFT code", "energy_above_hull_meV_per_atom": 0, "magnetic_order_without_4f_moments": "none"}, "notes_on_the_results": {"notes": ["Relaxing moves the nearest atoms: 16 Al by 0.06 to 0.21 Å inwards.", "A learned potential (PET-OMat) gave DFT its first guess, and found no other low minimum by pushing the atoms around this vacancy."]}, "run_times": {"this_property": ["The learned potential PET-OMat, relaxations of a supercell with a vacancy (91 atoms, 1 defect position): 23 s on 16 vCPUs (AMD EPYC).", "Our DFT code, r²SCAN relaxation in a fixed cell, 2 runs (18 k-points, 4 steps): 32 s (91 atoms) and 35 s (92 atoms) on 16 vCPUs (Intel Xeon).", "Our DFT code, r²SCAN single point, 5 runs: from 28 s (46 atoms, 192 k-points) to 95 s (91 atoms, 96 k-points) on 16 vCPUs (Intel Xeon), summing to 5.1 min.", "Our DFT code, r²SCAN single point (46 atoms, 36 k-points): 42 s on 4 vCPUs (Intel Xeon).", "Together these used 1.8 vCPU-hours.", "Its runs, timed or not, include those on the perfect crystal, but not any shared ones behind its element's energy."]}}